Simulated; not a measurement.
{"formula": "MnZrS4", "space_group": "P2/m", "property": "one free layer's structure and bands, and the energy to peel it off the crystal", "method": {"name": "r²SCAN+rVV10, with HSE06 for the gap that is marked so", "program": "dft", "known_error": "Layers with moments or a Hubbard U are all but untested against measurement, and in our tests of r²SCAN+rVV10 on others its exfoliation energies lay within the wide scatter of measurements for three crystals and 35% under the one measurement for a fourth, the gaps of 11 monolayers were on average a fifth narrower than tunnelling spectra give on a substrate (which itself narrows them), and the ionisation energies of three dichalcogenides were within 0.15 eV of the usual values on a substrate, so that with the narrow gaps their affinities came out 0.4 to 0.6 eV too large, while wide-gap BN's ionisation energy was 1.5 eV too small. Those tests were all without HSE06."}, "notes": ["The gap is called direct or indirect in the zone of the layer's magnetic cell.", "Here k is in the reciprocal vectors of the layer's cell.", "The layer's values leave out spin–orbit coupling.", "The free layer keeps the order of spins that it has within the crystal, and no other was tried.", "The shortest contact between the crystal's layers is S–S.", "The layer was relaxed with about 14 Å of vacuum between its images, keeping its symmetry, and wasn't tested for distortions or unstable vibrations. Its cell is converged to about 0.3% by its stress, with any steps made between relaxations in fixed cells.", "The space group and the ground state are the bulk crystal's, as are the sizes of the errors in the later notes, though their warnings about the method hold for the layer too.", "The remaining notes are on the crystal's structure and ground state.", "Without a U, the gap in r²SCAN+rVV10 of a compound with moments on an open d shell can be several times too narrow.", "r²SCAN+rVV10 can choose the wrong magnetic order, or give one to a crystal that really has none."], "caution": "Some of these results are doubtful; see the notes after them.", "structure": {"free_layer": {"layer_group_in_its_standard_setting": "p2/m11", "cell": {"a": 3.533, "b": 12.069, "gamma": 90.0}, "columns": ["element", "x", "y", "height_Å", "moment_within_its_sphere_μB"], "atoms": [["Mn", 0.0, 0.0, 0.0, -3.03], ["Mn", 0.0, 0.5, 0.0, 3.03], ["Zr", 0.5, 0.25, 0.0, 0.0], ["Zr", 0.5, 0.75, 0.0, 0.0], ["S", 0.0, 0.3432, -1.438, -0.02], ["S", 0.0, 0.8431, -1.438, 0.02], ["S", 0.5, 0.0708, -1.358, 0.08], ["S", 0.5, 0.5708, -1.358, -0.08], ["S", 0.5, 0.4292, 1.358, -0.08], ["S", 0.5, 0.9292, 1.358, 0.08], ["S", 0.0, 0.1568, 1.438, 0.02], ["S", 0.0, 0.6569, 1.438, -0.02]], "relaxed_in": "r²SCAN+rVV10"}, "bulk_crystal": {"cell": {"a": 6.035, "b": 3.533, "c": 5.752, "beta": 89.4}, "sites": [["Mn", "1a", 0, 0, 0], ["Zr", "1e", 0.5, 0.5, 0], ["S", "2m", 0.312, 0, 0.2514], ["S", "2n", 0.1443, 0.5, 0.765]], "relaxed_in": "r²SCAN+rVV10", "starting_structure": "a calculated one from the Alexandria database"}}, "values": {"exfoliation_energy_meV_per_Å2": 19.5, "exfoliation_energy_meV_per_atom": 69, "layer_band_gap_eV": 0.54, "layer_gap_is_direct": false, "layer_least_direct_gap_eV": 0.86, "layer_valence_top_at": "Γ", "layer_conduction_bottom_at": "a point near k = (0.24, 0.49)", "layer_band_gap_hse06_eV": 0.84, "layer_ionisation_energy_eV": 6.26, "layer_electron_affinity_eV": 5.72, "layer_magnetic_order": "antiferromagnetic", "layer_thickness_between_outermost_nuclei_Å": 2.88, "layer_strain_when_freed_percent": 0.0, "layer_spacing_in_the_crystal_Å": 5.75, "shortest_contact_between_layers_Å": 3.53}, "ground_state": {"method": "r²SCAN+rVV10", "program": "dft", "energy_above_hull_meV_per_atom": 106, "magnetic_order": "antiferromagnetic"}, "notes_on_the_results": {"notes": ["Where the edges lie is less sure than the gap, since other valleys may come close.", "In HSE06, by the DFT code, at the same positions and without spin–orbit coupling, the layer's gap is 0.84 eV. The crystal's gap in HSE06 is 0.72 eV.", "The cell given is the layer's magnetic one, with 2 times the area of its chemical cell."]}, "run_times": {"this_property": ["r²SCAN+rVV10 single point, 12 runs (12 atoms, spin-polarised): from 6 s to 25 s (both of those: 189 k-points) on 16 vCPUs, summing to 2.2 min.", "r²SCAN+rVV10 relaxation in a fixed cell, 3 runs (12 atoms, 27 k-points, spin-polarised, cell with vacuum, 4 steps): 8 to 15 s each on 16 vCPUs, summing to 32 s.", "r²SCAN+rVV10 single point with band energies, 3 runs (12 atoms, 27 k-points, spin-polarised, cell with vacuum): from 14 s (bands at 30 k-points) to 31 s (bands at 35 k-points) on 16 vCPUs, summing to 60 s.", "HSE06 single point with band energies, 2 runs (12 atoms, 10 k-points, bands at 4 k-points, spin-polarised, cell with vacuum): 42 to 52 s each on 32 vCPUs (Intel Xeon).", "HSE06 single point with band energies, 2 runs (12 atoms, 30 k-points, bands at 7 k-points, spin-polarised): 21 to 24 s each on 16 vCPUs (AMD EPYC).", "PBEsol+U single point, 12 runs (12 atoms, spin-polarised): from 6 s (12 k-points) to 21 s (6 k-points, cell with vacuum) on 4 vCPUs, summing to 2.6 min.", "PBEsol+U search for the lowest filling of the orbitals, 2 runs (12 atoms, spin-polarised, light settings): 6 s (12 k-points) and 26 s (6 k-points, cell with vacuum) on 4 vCPUs (Intel Xeon).", "Together these used 2.2 vCPU-hours."]}}